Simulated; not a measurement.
{"material": "amorphous Hf₃₅Zr₂₄Lu₂₂Al₁₉ oxide", "family": "amorphous high-κ oxides", "design": {"base": "Hf", "second": "Al", "second_percent": 19, "third": "Lu", "third_percent": 22, "fourth": "Zr", "fourth_percent": 24, "nitrogen": 0}, "nominal_atomic_percent": {"Al": 6.8, "Hf": 12.52, "Lu": 7.87, "O": 64.22, "Zr": 8.59}, "method": "One cell of this glass, which learned potentials quenched from the melt and DFT then relaxed. One cell's values scatter about the glass's. Springs kept the hot anions from pairing. So fast a quench leaves more disorder than a real glass has, and the composition may really crystallise or unmix. VASP then calculated the cells in r²SCAN+rVV10 at one k-point, without spin. A cell counts as relaxed if no force is over 0.15 eV/Å. A learned potential proposes how the ions follow a strain or a field, and directions in which it slides are pinned. That can leave one cell's modulus a fifth too high. The moduli are Voigt's averages, an upper bound. Neighbours are counted within 1.32 times the cation's usual distance to its three nearest anions, and their means are over the cations. The mean bond length averages each kind of bond's median. The formation energy is from the elements' crystals and molecules, whose runs had their own cutoff and k-meshes, with no correction. The electrons' responses are plain r²SCAN's. The spectrum is of independent electrons on a finer mesh, with the empty bands raised by HSE06's shift. Tauc's line is fitted where α is 30,000 to 200,000 per cm, and no gap is given where it ends well below the cells' lowest transitions. The index is at 633 nm, from ε∞ in a finite field, with that spectrum's dispersion.", "check_against_measurements": {"summary": "Against measurements on dense films and bulk glasses of oxides and oxynitrides, this method's mean error, and its root-mean-square error in a change, were: density 1% low and 5% (45 cases); Young's modulus 18% low and 21% (29 cases); index 1% high and 3% (34 cases); dielectric constant κ 3% low and 37% (76 cases); Tauc gap 13% low and 23% (31 cases, and 1 with no value). Over amorphous materials of all sorts, they were 1% high and 2% for 50 bond lengths, and 1% high and 13% for 53 coordination numbers. No formation energy or thermal conductivity was compared.", "properties": {"density": {"bar": "met", "least_change_taken_as_resolved": "12%"}, "Young's modulus": {"bar": "missed, with an error in a change of 21% (23% among films), against a bar of 11% and 64% for predicting no change", "least_change_taken_as_resolved": "26%"}, "refractive index": {"bar": "missed, with an error in a change of 4.1% among films, against a bar of 3.5% and 19% for predicting no change", "least_change_taken_as_resolved": "7%"}, "dielectric constant κ": {"bar": "missed, with an error in a change of 37% (45% among films), against a bar of 15% and 90% for predicting no change", "least_change_taken_as_resolved": "57%"}, "Tauc gap": {"bar": "missed, with an error in a change of 23%, against a bar of 9% and 39% for predicting no change", "least_change_taken_as_resolved": "26%"}, "mean bond length": {"bar": "missed, with an error in a change of 2.7% among films, against a bar of 2% and 22% for predicting no change", "least_change_taken_as_resolved": "4%"}, "mean coordination number": {"bar": "missed, with an error in a change of 13% (15% among films), against a bar of 10% and 69% for predicting no change", "least_change_taken_as_resolved": "17%"}}}, "atoms_in_the_cell": {"Al": 7, "Hf": 12, "Lu": 7, "O": 63, "Zr": 9}, "density_g_per_cm3": 7.509, "youngs_modulus_gpa": 146.62, "mean_coordination": 6.171, "mean_bond_length_angstrom": 2.1, "formation_energy_ev_per_atom": -3.641, "bulk_modulus_gpa": 152.725, "shear_modulus_gpa": 54.709, "failures": [], "structure_from_the_learned_potential": {"cubic_cell_side_angstrom": 10.633, "positions_angstrom": {"Al": [[2.86, 6.885, 4.18], [8.378, 7.094, 8.104], [4.98, 9.55, 6.879], [2.181, 1.329, 5.973], [4.125, 2.04, 3.82], [9.585, 3.271, 4.021], [4.434, 4.7, 1.992]], "Hf": [[6.791, 1.655, 8.682], [4.401, 1.394, 1.025], [1.802, 4.002, 3.48], [5.801, 5.094, 9.554], [7.285, 1.513, 4.833], [7.264, 0.159, 1.575], [1.111, 4.346, 6.904], [3.335, 6.839, 7.135], [1.076, 7.217, 9.576], [3.458, 1.379, 8.596], [10.503, 1.408, 8.235], [10.415, 5.612, 1.526]], "Lu": [[9.211, 4.211, 9.564], [8.22, 9.558, 6.472], [7.127, 7.005, 1.722], [5.779, 8.883, 9.763], [10.109, 6.889, 4.526], [7.86, 4.509, 6.722], [9.134, 9.45, 9.981]], "O": [[7.642, 5.609, 8.684], [7.111, 0.823, 6.786], [0.503, 5.351, 10.295], [0.25, 2.246, 3.259], [7.57, 8.88, 0.794], [5.214, 10.228, 0.775], [4.664, 8.155, 7.915], [3.983, 0.536, 2.964], [1.968, 8.206, 8.011], [9.873, 7.637, 8.877], [8.535, 5.567, 0.749], [2.948, 3.36, 8.346], [7.558, 0.397, 10.035], [8.111, 6.995, 3.709], [0.54, 2.936, 9.474], [8.155, 2.365, 3.175], [7.567, 8.653, 8.47], [3.388, 5.38, 3.261], [4.282, 7.151, 5.289], [3.884, 3.046, 2.375], [6.146, 4.982, 2.113], [5.472, 2.507, 4.8], [2.618, 2.486, 4.59], [5.009, 2.0, 9.776], [9.908, 10.21, 7.7], [9.963, 4.943, 7.507], [4.038, 4.719, 0.233], [6.519, 10.632, 3.495], [6.109, 5.01, 5.487], [0.011, 8.728, 3.375], [5.094, 0.028, 8.289], [0.834, 2.401, 6.673], [2.894, 4.929, 5.997], [8.023, 6.77, 6.384], [3.797, 1.871, 6.675], [2.003, 5.686, 8.444], [9.281, 0.318, 1.759], [2.577, 1.84, 0.004], [8.614, 3.003, 5.481], [1.049, 6.256, 3.035], [9.449, 3.021, 0.772], [1.2, 0.071, 5.151], [3.835, 10.019, 5.635], [1.873, 0.392, 7.699], [0.4, 4.444, 4.924], [10.609, 0.439, 10.046], [8.739, 2.421, 8.343], [7.078, 3.595, 10.216], [10.567, 7.621, 0.83], [5.707, 7.806, 3.168], [6.186, 3.406, 7.687], [1.724, 7.329, 5.564], [8.874, 0.178, 4.825], [6.272, 1.983, 1.511], [4.693, 5.458, 7.898], [2.392, 8.075, 0.153], [1.32, 3.905, 1.52], [9.317, 4.678, 2.996], [9.956, 8.402, 5.965], [1.245, 0.009, 1.909], [5.88, 6.839, 10.463], [6.227, 8.944, 5.693], [3.017, 8.36, 3.185]], "Zr": [[2.209, 4.077, 10.068], [7.664, 3.632, 1.641], [6.454, 6.943, 4.939], [0.38, 1.724, 0.914], [10.421, 0.068, 3.568], [1.498, 8.642, 1.868], [4.623, 3.835, 6.442], [0.981, 9.214, 6.575], [4.739, 9.452, 3.883]]}}, "structure_relaxed_by_dft": {"cubic_cell_side_angstrom": 10.599, "positions_angstrom": {"Al": [[2.817, 6.828, 4.173], [8.423, 7.062, 8.061], [4.93, 9.542, 6.845], [2.172, 1.283, 5.922], [4.125, 2.001, 3.795], [9.567, 3.239, 4.039], [4.447, 4.673, 2.0]], "Hf": [[6.77, 1.677, 8.669], [4.39, 1.397, 1.014], [1.798, 3.984, 3.533], [5.769, 5.055, 9.492], [7.242, 1.493, 4.814], [7.239, 0.158, 1.579], [1.044, 4.299, 6.991], [3.313, 6.832, 7.113], [1.106, 7.197, 9.58], [3.442, 1.364, 8.553], [10.442, 1.463, 8.128], [10.402, 5.595, 1.56]], "Lu": [[9.217, 4.276, 9.509], [8.154, 9.498, 6.472], [7.107, 6.977, 1.69], [5.781, 8.848, 9.72], [10.055, 6.801, 4.598], [7.789, 4.485, 6.705], [9.16, 9.504, 9.972]], "O": [[7.616, 5.614, 8.669], [7.076, 0.83, 6.775], [0.561, 5.339, 10.319], [0.24, 2.19, 3.272], [7.564, 8.861, 0.781], [5.224, 10.198, 0.779], [4.636, 8.15, 7.88], [3.96, 0.505, 2.937], [1.967, 8.201, 8.025], [9.871, 7.631, 8.912], [8.543, 5.551, 0.742], [3.143, 3.385, 8.347], [7.557, 0.425, 10.004], [8.089, 6.923, 3.692], [0.61, 3.236, 8.946], [8.15, 2.304, 3.141], [7.58, 8.615, 8.46], [3.403, 5.334, 3.27], [4.254, 7.099, 5.267], [3.91, 3.014, 2.355], [6.162, 4.94, 2.116], [5.445, 2.474, 4.8], [2.613, 2.428, 4.543], [4.987, 1.98, 9.761], [9.85, 10.21, 7.692], [9.883, 5.133, 7.4], [4.046, 4.721, 0.243], [6.484, 10.599, 3.481], [6.052, 4.962, 5.454], [0.007, 8.653, 3.408], [5.071, 0.04, 8.261], [0.808, 2.357, 6.525], [2.796, 4.866, 5.981], [7.91, 6.773, 6.363], [3.759, 1.838, 6.639], [2.027, 5.679, 8.439], [9.281, 0.267, 1.719], [2.503, 1.893, 10.575], [8.557, 2.976, 5.461], [1.087, 6.203, 3.093], [9.503, 3.024, 0.7], [1.164, 0.028, 5.135], [3.756, 9.987, 5.62], [1.838, 0.403, 7.678], [0.336, 4.39, 4.919], [10.59, 0.644, 9.984], [8.688, 2.505, 8.269], [7.069, 3.574, 10.177], [10.567, 7.588, 0.871], [5.687, 7.78, 3.133], [6.122, 3.421, 7.707], [1.723, 7.322, 5.574], [8.806, 0.123, 4.809], [6.255, 1.977, 1.503], [4.689, 5.488, 7.838], [2.42, 8.081, 0.182], [1.338, 3.855, 1.549], [9.293, 4.609, 2.967], [9.897, 8.307, 6.055], [1.266, 10.591, 1.936], [5.85, 6.802, 10.421], [6.155, 8.931, 5.653], [3.015, 8.302, 3.192]], "Zr": [[2.243, 4.062, 10.035], [7.677, 3.607, 1.616], [6.402, 6.891, 4.909], [0.423, 1.714, 1.043], [10.354, 0.018, 3.583], [1.51, 8.599, 1.898], [4.549, 3.81, 6.445], [0.967, 9.175, 6.588], [4.709, 9.403, 3.873]]}}, "run_times": ["melt and quench on the learned potential PET-MAD-S 1.6 (with VASP's single points, to correct its pressure), 6 runs (98 to 103 atoms): 9,870 to 13,454 s each on 4 vCPUs (AMD EPYC).", "r²SCAN+rVV10 relaxation in VASP, 6 runs (98 to 103 atoms): 803 to 2,819 s each on 16 vCPUs (AMD EPYC, Intel Xeon).", "r²SCAN response to a field in VASP, 4 runs (98 to 101 atoms): 1,234 to 3,150 s each on 16 vCPUs (AMD EPYC, Intel Xeon).", "r²SCAN+rVV10 force constants in VASP, 4 runs (98 to 101 atoms): 800 to 1,783 s each on 16 vCPUs (AMD EPYC, Intel Xeon).", "r²SCAN+rVV10 elastic constants in VASP, 6 runs (98 to 103 atoms): 858 to 1,675 s each on 16 vCPUs (AMD EPYC, Intel Xeon).", "HSE06 levels in VASP, 4 runs (98 to 101 atoms): 183 to 473 s each on 16 vCPUs (AMD EPYC).", "r²SCAN optical spectrum in VASP, 4 runs (98 to 101 atoms): 494 to 1,454 s each on 16 vCPUs (AMD EPYC)."]}